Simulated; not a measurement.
{"formula": "C8H2Ag5N5O9", "space_group": "P-1", "property": "electric field gradients and quadrupole couplings", "method": {"name": "r²SCAN+rVV10", "program": "dft", "known_error": "In our tests on 74 crystals, 83 quadrupole couplings of various elements lay typically 10% from the measured ones, and within 25% four times in five, though small ones can be far off."}, "notes": ["The gradients are for atoms at rest. Vzz is the tensor's principal value of largest size. A coupling is the size of eQVzz/h, for the isotope's tabulated quadrupole moment Q (Stone, IAEA, INDC(NDS)-0833, 2021). A site's number counts its element's sites in the structure's order.", "Our tests had no ²H, and no ¹⁴N in a molecule. Where water or a CH₃, NH₃ or NH₄ group turns, a measured coupling is an average, and can be far smaller.", "The remaining notes are on the crystal's structure and ground state.", "r²SCAN+rVV10 puts Cu's and Ag's filled d levels too high, so such a compound's gap is typically 0.6 to 1.1 eV too narrow, and can close."], "caution": "Some of these results are doubtful; see the notes after them.", "values": {"sites": {"Ag1": {"Vzz_1e21_V_per_m2": -12.7, "asymmetry": 0.67}, "Ag2": {"Vzz_1e21_V_per_m2": -16.7, "asymmetry": 0.55}, "Ag3": {"Vzz_1e21_V_per_m2": -20.7, "asymmetry": 0.36}, "Ag4": {"Vzz_1e21_V_per_m2": -5.13, "asymmetry": 0.75}, "Ag5": {"Vzz_1e21_V_per_m2": -8.47, "asymmetry": 0.49}, "C1": {"Vzz_1e21_V_per_m2": -4.68, "asymmetry": 0.14}, "C2": {"Vzz_1e21_V_per_m2": -2.93, "asymmetry": 0.12}, "C3": {"Vzz_1e21_V_per_m2": -4.71, "asymmetry": 0.36}, "C4": {"Vzz_1e21_V_per_m2": -1.92, "asymmetry": 0.91}, "C5": {"Vzz_1e21_V_per_m2": -2.75, "asymmetry": 0.51}, "C6": {"Vzz_1e21_V_per_m2": -2.27, "asymmetry": 0.9}, "C7": {"Vzz_1e21_V_per_m2": 4.15, "asymmetry": 0.35}, "C8": {"Vzz_1e21_V_per_m2": 3.83, "asymmetry": 0.33}, "O1": {"Vzz_1e21_V_per_m2": 20.9, "asymmetry": 0.78, "isotope": "17O", "quadrupole_coupling_size_MHz": 12.9, "highest_NQR_line_MHz": 3.55}, "O2": {"Vzz_1e21_V_per_m2": 21.3, "asymmetry": 0.91, "isotope": "17O", "quadrupole_coupling_size_MHz": 13.2, "highest_NQR_line_MHz": 3.54}, "O3": {"Vzz_1e21_V_per_m2": 21.3, "asymmetry": 0.87, "isotope": "17O", "quadrupole_coupling_size_MHz": 13.2, "highest_NQR_line_MHz": 3.56}, "O4": {"Vzz_1e21_V_per_m2": 21.3, "asymmetry": 0.69, "isotope": "17O", "quadrupole_coupling_size_MHz": 13.2, "highest_NQR_line_MHz": 3.67}, "O5": {"Vzz_1e21_V_per_m2": 21.8, "asymmetry": 0.71, "isotope": "17O", "quadrupole_coupling_size_MHz": 13.5, "highest_NQR_line_MHz": 3.74}, "O6": {"Vzz_1e21_V_per_m2": 21.4, "asymmetry": 0.79, "isotope": "17O", "quadrupole_coupling_size_MHz": 13.2, "highest_NQR_line_MHz": 3.63}, "O7": {"Vzz_1e21_V_per_m2": 20.8, "asymmetry": 0.82, "isotope": "17O", "quadrupole_coupling_size_MHz": 12.9, "highest_NQR_line_MHz": 3.51}, "O8": {"Vzz_1e21_V_per_m2": 21.4, "asymmetry": 0.66, "isotope": "17O", "quadrupole_coupling_size_MHz": 13.2, "highest_NQR_line_MHz": 3.71}, "O9": {"Vzz_1e21_V_per_m2": 21.2, "asymmetry": 0.73, "isotope": "17O", "quadrupole_coupling_size_MHz": 13.1, "highest_NQR_line_MHz": 3.63}, "N1": {"Vzz_1e21_V_per_m2": -8.03, "asymmetry": 0.32, "Vzz_axis": "at 71° to its shortest bond (to N)", "isotope": "14N", "quadrupole_coupling_size_MHz": 3.97, "highest_NQR_line_MHz": 3.3}, "N2": {"Vzz_1e21_V_per_m2": -7.43, "asymmetry": 0.47, "Vzz_axis": "at 72° to its shortest bond (to N)", "isotope": "14N", "quadrupole_coupling_size_MHz": 3.67, "highest_NQR_line_MHz": 3.19}, "N3": {"Vzz_1e21_V_per_m2": -0.79, "asymmetry": 0.32, "Vzz_axis": "at 89° to its shortest bond (to O)", "isotope": "14N", "quadrupole_coupling_size_MHz": 0.392, "highest_NQR_line_MHz": 0.325}, "N4": {"Vzz_1e21_V_per_m2": -0.8, "asymmetry": 0.6, "Vzz_axis": "at 86° to its shortest bond (to O)", "isotope": "14N", "quadrupole_coupling_size_MHz": 0.394, "highest_NQR_line_MHz": 0.355}, "N5": {"Vzz_1e21_V_per_m2": -0.61, "asymmetry": 0.38, "Vzz_axis": "at 87° to its shortest bond (to O)", "isotope": "14N", "quadrupole_coupling_size_MHz": 0.301, "highest_NQR_line_MHz": 0.254}, "H1": {"Vzz_1e21_V_per_m2": 2.72, "asymmetry": 0.03, "isotope": "2H", "quadrupole_coupling_size_MHz": 0.188, "highest_NQR_line_MHz": 0.143}, "H2": {"Vzz_1e21_V_per_m2": 2.7, "asymmetry": 0.05, "isotope": "2H", "quadrupole_coupling_size_MHz": 0.187, "highest_NQR_line_MHz": 0.142}}}, "structure": {"cell": {"a": 8.452, "b": 8.638, "c": 9.983, "alpha": 79.86, "beta": 77.33, "gamma": 78.07}, "sites": [["Ag", "2i", -0.0004, 0.3441, 0.0857], ["Ag", "2i", 0.0051, 0.9017, 0.637], ["Ag", "2i", 0.1073, 0.9747, 0.8638], ["Ag", "2i", 0.3874, 0.7137, 0.9439], ["Ag", "2i", 0.3959, 0.1135, 0.6737], ["C", "2i", 0.1149, 0.7902, 0.0334], ["C", "2i", 0.1366, 0.6787, 0.129], ["C", "2i", 0.1374, 0.0788, 0.6511], ["C", "2i", 0.1468, 0.5634, 0.2474], ["C", "2i", 0.1785, 0.1972, 0.5685], ["C", "2i", 0.1712, 0.3301, 0.4631], ["C", "2i", 0.2137, 0.5902, 0.3569], ["C", "2i", 0.2282, 0.4706, 0.4658], ["O", "2i", 0.2101, 0.3556, 0.8591], ["O", "2i", 0.2471, 0.0993, 0.0953], ["O", "2i", 0.2861, 0.6456, 0.7026], ["O", "2i", 0.2954, 0.974, 0.296], ["O", "2i", 0.362, 0.409, 0.9887], ["O", "2i", 0.421, 0.7381, 0.5043], ["O", "2i", 0.4762, 0.3065, 0.7991], ["O", "2i", 0.4976, 0.0329, 0.1329], ["O", "2i", 0.5054, 0.2403, 0.3048], ["N", "2i", 0.0892, 0.4277, 0.2523], ["N", "2i", 0.0992, 0.3146, 0.3593], ["N", "2i", 0.3448, 0.0362, 0.1739], ["N", "2i", 0.3497, 0.3563, 0.8811], ["N", "2i", 0.401, 0.7139, 0.6338], ["H", "2i", 0.2539, 0.7021, 0.3531], ["H", "2i", 0.2789, 0.4843, 0.5529]], "relaxed_in": "r²SCAN+rVV10", "starting_structure": "a measured one from the Crystallography Open Database"}, "ground_state": {"method": "r²SCAN+rVV10", "program": "dft", "energy_above_hull_meV_per_atom": 784, "magnetic_order": "none"}, "notes_on_the_results": {"notes": ["By Löwdin's projections, N1's p orbital along the axis of Vzz holds 1.52 electrons, and the two across it 1.11 each on average; N2's p orbital along the axis of Vzz holds 1.52 electrons, and the two across it 1.13 each on average; N4's p orbital along the axis of Vzz holds 1.16 electrons, and the two across it 0.98 each on average. These counts move charge from anions to cations, so they compare only between sites with like neighbours, and to about 0.03 electron. In our tests such counts followed large changes of a gradient, but not always those of about 10%.", "Where the asymmetry is near 1, Vzz's sign and axis say little.", "The remaining notes are on the crystal's structure and ground state.", "Its volume ends 6% smaller than in the measured structure from which it began."]}, "run_times": {"this_property": ["r²SCAN+rVV10 single point with electric field gradients (58 atoms, 60 k-points): 53 s on 16 vCPUs (AMD EPYC).", "r²SCAN+rVV10 single point (58 atoms, 60 k-points): 77 s on 16 vCPUs (AMD EPYC).", "Together these used 35 vCPU-minutes."]}}